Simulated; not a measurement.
{"formula": "MnAl2", "space_group": "Cmmm", "property": "electric field gradients and quadrupole couplings", "method": {"name": "r²SCAN", "program": "dft", "known_error": "In our tests on 74 crystals, none a known magnet or with a U, 83 quadrupole couplings lay typically 10% from the measured ones, but small ones can be far off, and in four salts with nearly degenerate d orbitals Fe's Mössbauer splittings were mostly 1.6 to 3 times too large."}, "notes": ["The gradients are for atoms at rest. Vzz is the tensor's principal value of largest size. A coupling is the size of eQVzz/h, for the isotope's tabulated quadrupole moment Q (Stone, IAEA, INDC(NDS)-0833, 2021). A site's number counts its element's sites in the structure's order.", "The gradients are those of the magnetic state, whose order, uneven filling of the orbitals or slight distortion can give a site a gradient or an asymmetry that the structure's symmetry forbids. Where it makes a site's atoms differ, the largest is given. An NQR line leaves out the hyperfine field of that order, which would split it.", "The remaining notes are on the crystal's structure and ground state.", "r²SCAN can give a metal moments that are too large, or that the real one lacks, and can choose the wrong order.", "r²SCAN's large moments on Mn made several metals' volumes over 5% too large in our tests."], "caution": "Some of these results are doubtful; see the notes after them.", "structure": {"cell": {"a": 3.89, "b": 11.697, "c": 3.777}, "sites": [["Mn", "4i", 0, 0.3425, 0], ["Al", "2a", 0, 0, 0], ["Al", "2c", 0.5, 0, 0.5], ["Al", "4j", 0, 0.1732, 0.5]], "relaxed_in": "r²SCAN", "starting_structure": "a calculated one from the Alexandria database"}, "values": {"sites": {"Mn": {"Vzz_1e21_V_per_m2": -0.57, "asymmetry": 0.43, "isotope": "55Mn", "quadrupole_coupling_size_MHz": 4.59, "highest_NQR_line_MHz": 1.33}, "Al1": {"Vzz_1e21_V_per_m2": 1.69, "asymmetry": 0.18, "Vzz_axis": "along c", "isotope": "27Al", "quadrupole_coupling_size_MHz": 5.99, "highest_NQR_line_MHz": 1.79}, "Al2": {"Vzz_1e21_V_per_m2": 1.98, "asymmetry": 0.17, "Vzz_axis": "along a", "isotope": "27Al", "quadrupole_coupling_size_MHz": 7.02, "highest_NQR_line_MHz": 2.09}, "Al3": {"Vzz_1e21_V_per_m2": 1.0, "asymmetry": 0.32, "Vzz_axis": "along b", "isotope": "27Al", "quadrupole_coupling_size_MHz": 3.53, "highest_NQR_line_MHz": 1.04}}}, "ground_state": {"method": "r²SCAN", "program": "dft", "energy_above_hull_meV_per_atom": 11, "magnetic_order": "antiferromagnetic"}, "notes_on_the_results": {"notes": ["By Löwdin's projections, Al1's p orbital along the axis of Vzz holds 0.68 electrons, and the two across it 0.83 each on average; Al2's p orbital along the axis of Vzz holds 0.68 electrons, and the two across it 0.85 each on average; Al3's p orbital along the axis of Vzz holds 0.74 electrons, and the two across it 0.85 each on average. These counts move charge from anions to cations, so they compare only between sites with like neighbours, and to about 0.03 electron. In our tests an imbalance of under 0.2 electron followed the gradient poorly.", "At Mn, a coarser mesh of k-points may change the gradient by up to a quarter, or by 0.04 × 10²¹ V/m² where it is small."]}, "run_times": {"this_property": ["r²SCAN single point with electric field gradients, 2 runs (12 atoms, spin-polarised): 18 s (486 k-points) and 24 s (1,056 k-points) on 16 vCPUs (AMD EPYC).", "r²SCAN single point (12 atoms, 486 k-points, spin-polarised): 21 s on 16 vCPUs (AMD EPYC).", "Together these used 17 vCPU-minutes."]}}